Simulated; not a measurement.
{"formula": "InAlSb2", "space_group": "I-42d", "property": "point defect", "of": {"defect": "Fe on In's site"}, "method": {"name": "HSE06 supercell at one k-point, with the atoms held where r²SCAN+rVV10 left them after a search in PBEsol, and corrected for its size", "program": "VASP 6.6.1, with our DFT code for the band gap and the permittivities, and pydefect 0.10.1 for the correction", "known_error": "Twelve levels of V to Ni in five semiconductors, none an oxide or halide, lay 0.2 eV too near the valence band on average and up to 0.75."}, "notes": ["Charges from +1 to −3 were calculated, in a supercell of 48 atoms whose images lie 11.8 Å apart. There, at one mean-value k-point, away from Γ, VASP relaxed 23 defect structures with PBEsol, and then, with r²SCAN+rVV10, the best at each charge that the defect held. A relaxation stops, often at its first step in the second functional, once it is predicted to gain under 4 meV more in the first or 8 meV in the second, and that gain is counted. One that runs out of steps may have up to 50 meV left. The size correction (after Kumagai and Oba) uses a static permittivity of 13.6 to 13.8 by axis.", "Where Fe has a partly filled d or f shell, its levels are less sure, since its structures and spins are r²SCAN's, and a hybrid too can misplace such a shell.", "Only the nearest neighbours are listed, so longer bonds may be left out.", "The remaining notes are on the crystal's structure and ground state.", "Without spin–orbit coupling, a narrow gap in r²SCAN+rVV10 of a compound of Sb, Te, Hg or Tl can be too wide as well as too narrow.", "With spin–orbit coupling a gap in r²SCAN+rVV10 is usually too narrow, so it needn't be nearer the real one than the gap without."], "values": {"host_band_gap_eV": 1.33, "stable_charges": [0, -1], "transition_levels": [{"charges": "0/-1", "above_valence_band_eV": 0.19, "below_conduction_band_eV": 1.14}]}, "structure": {"cell": {"a": 6.335, "c": 12.634}, "sites": [["In", "4a", 0, 0, 0], ["Al", "4b", 0, 0, 0.5], ["Sb", "8d", 0.271, 0.25, 0.125]], "relaxed_in": "r²SCAN+rVV10", "starting_structure": "a calculated one from the Alexandria database"}, "ground_state": {"method": "r²SCAN+rVV10", "program": "our DFT code", "energy_above_hull_meV_per_atom": 0, "magnetic_order": "none"}, "notes_on_the_results": {"notes": ["VASP then ran HSE06 on four of the defect's structures and on the perfect cell, with the atoms held. Those are the states that were stable in r²SCAN or might become so, and the hybrid hasn't tested any other charge. The valence-band top is the perfect cell's highest level, moved by r²SCAN's step from its k-point to the true top, and the gap of 1.3 eV is HSE06's by our DFT code. These values leave out spin–orbit coupling, which narrows the ground state's gap by 0.20 eV.", "As the Fermi level rises through the gap, the defect's charge goes from 0 to −1. (0/−1) lies 0.19 eV above the valence-band top and 1.14 eV below the conduction-band bottom. No positive state was found to be stable in the gap.", "Counting from the valence-band top, the study from r²SCAN+rVV10's energies, in the same gap, has (0/−1) at 0.51 eV; (−1/−2) at 1.33 eV.", "At a charge of −1, with four unpaired electrons and 96% of the atoms' spin on one Fe, it has 4 Sb at 2.63 Å, where In had 4 Sb at 2.82 Å. At a charge of 0, with five unpaired electrons and 87% of the atoms' spin on one Fe, it has 4 Sb at 2.63 Å, where In had 4 Sb at 2.82 Å.", "In HSE06 some of the charge is in a band at a charge of +1, so that state is left out."]}, "run_times": {"this_property": ["Our DFT code, r²SCAN single point, 2 runs (8 atoms): 6 s (36 k-points) and 11 s (147 k-points) on 4 vCPUs (AMD EPYC).", "Our DFT code, r²SCAN single point with band energies, 3 runs (8 atoms): from 6 s (36 k-points, bands at 7 k-points) to 11 s (36 k-points, bands at 39 k-points) on 4 vCPUs (AMD EPYC), summing to 26 s.", "Our DFT code, HSE06 single point with band energies (8 atoms, 75 k-points, bands at 2 k-points): 57 s on 16 vCPUs (AMD EPYC).", "Our DFT code, r²SCAN DFPT Γ-point phonons, permittivity and Born charges with their ground state (8 atoms, 5×5×5 k-mesh, further k-points of its own for the field's response): 41 s on 16 vCPUs (AMD EPYC).", "pydefect, finite-size charge corrections, 27 runs: 1 to 3 s each on 4 vCPUs (AMD EPYC), summing to 58 s.", "Its runs, timed or not, include those on the perfect crystal, and the semilocal search for the defect's structures."]}}